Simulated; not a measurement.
{"formula": "Hf2Zr3Si4", "space_group": "P2_1/c", "property": "relaxed structure and formation energy", "method": {"name": "r²SCAN", "program": "dft", "known_error": "On alloys and other crystals with few anions or none in our tests, it missed measured formation enthalpies by 0.05 eV per atom and volumes by 1.5% on average. Its competing phases and elements may have used any of our builds. Put on one zero, their energies agreed within 0.13 meV per atom in nine of ten, but about one magnetic run in fifty ended in another state."}, "notes": ["A learned potential took the relaxation's first steps, and DFT finished it. No distortion of lower symmetry was looked for, except any that an order of spins or orbitals brings, so the crystal may be unstable against one.", "The values with spin–orbit coupling rest on a further run, with no atom moved. All the others leave it out.", "The hull is built from a list of measured and predicted phases of these elements, in the same method. Most of those were relaxed by a learned potential and then loosely by DFT, which in a few left the potential's cell as it was.", "In our tests the cohesive energies of 22 transition metals missed by 0.4 eV per atom on average, and a compound carries its elements' errors in proportion.", "The states at the Fermi level are averaged over about 0.1 eV.", "A label such as Zr1 counts that element's sites, in the structure's order.", "The formation energy is relative to hcp Hf, ω-Zr (lower in r²SCAN than its usual form) and diamond Si.", "Our list of phases has no other structure of this formula, so none was compared."], "structure": {"cell": {"a": 7.078, "b": 7.1, "c": 6.864, "beta": 108.09}, "sites": [["Hf", "4e", 0.3065, 0.1772, 0.4265], ["Zr", "2a", 0, 0, 0], ["Zr", "4e", 0.2527, 0.6827, 0.2543], ["Si", "4e", 0.0174, 0.1243, 0.6269], ["Si", "4e", 0.4218, 0.5255, 0.6391]], "relaxed_in": "r²SCAN", "before_relaxation": {"source": "a calculated one from the Alexandria database", "space_group": "P2_1/c", "cell": {"a": 7.101, "b": 7.12, "c": 6.875, "beta": 108.24}, "sites": [["Hf", "4e", 0.3072, 0.1766, 0.4284], ["Zr", "2a", 0, 0, 0], ["Zr", "4e", 0.2527, 0.6822, 0.2546], ["Si", "4e", 0.0181, 0.125, 0.6276], ["Si", "4e", 0.4215, 0.5258, 0.6406]]}}, "values": {"formation_energy_eV_per_atom": -0.874, "energy_above_hull_meV_per_atom": 56, "cohesive_energy_eV_per_atom": 6.26, "band_gap_eV": 0.0, "states_at_fermi_level_per_eV_per_atom": 0.48, "unenhanced_sommerfeld_coefficient_mJ_per_K2_per_mol_of_atoms": 1.12, "density_g_per_cm3": 7.53, "volume_Å3_per_atom": 18.21, "magnetic_order": "none", "formation_energy_with_spin_orbit_eV_per_atom": -0.873, "band_gap_with_spin_orbit_eV": 0.0, "states_at_fermi_level_with_spin_orbit_per_eV_per_atom": 0.48, "dimensions_of_bonding": 3, "is_polar": false, "nearest_neighbours_Å": {"Si–Si": 2.44, "Zr–Si": 2.63, "Hf–Si": 2.76}, "neighbours": {"Hf": "7 Si at 2.76 to 3.19 Å, 8 Zr at 3.30 to 3.76 Å and 3 Hf (2 at 3.58 and 1 at 3.62 Å)", "Zr1": "6 Si (2 at 2.75, 2 at 2.80 and 2 at 2.84 Å), 4 Zr (2 at 3.06 and 2 at 3.10 Å) and 4 Hf at 3.30 Å", "Zr2": "6 Si at 2.63 to 2.77 Å, 4 Zr (1 at 3.06, 1 at 3.10 and 2 at 3.56 Å) and 6 Hf at 3.36 to 3.76 Å", "Si1": "1 Si at 2.44 Å, 5 Zr at 2.68 to 2.80 Å and 3 Hf (1 at 2.79, 1 at 2.82 and 1 at 3.07 Å)", "Si2": "1 Si at 2.51 Å, 4 Zr at 2.63 to 2.84 Å and 4 Hf at 2.76 to 3.19 Å"}, "lowest_mixture_of_other_formulas": [{"formula": "Hf3Zr2Si4", "space_group": "P2_1/c", "share_of_atoms": 0.5, "formation_energy_eV_per_atom": -0.917, "structure_is_from": "Alexandria"}, {"formula": "HfZr2Si2", "space_group": "P4/mbm", "share_of_atoms": 0.278, "formation_energy_eV_per_atom": -0.911, "structure_is_from": "OQMD"}, {"formula": "ZrSi", "space_group": "Cmcm", "share_of_atoms": 0.222, "formation_energy_eV_per_atom": -0.98, "structure_is_from": "the Materials Project"}], "energy_above_that_mixture_meV_per_atom": 56}, "notes_on_the_results": {"notes": ["No lower state came from starting with parallel or opposed spins."]}, "run_times": {"relaxation_and_ground_state": ["The learned potential PET-MAD, first guess at the structure, which DFT may not use (18 atoms): 13 s on 4 vCPUs (AMD EPYC).", "r²SCAN single point (18 atoms, 36 k-points, spin-polarised): 36 s on 4 vCPUs (Intel Xeon).", "r²SCAN single point, 12 runs: from 11 s (18 atoms, 5×5×5 k-mesh, light settings) to 82 s (36 atoms, 60 k-points, spin-polarised, light settings) on 16 vCPUs (Intel Xeon), summing to 6.8 min.", "r²SCAN relaxation, 2 runs (18 atoms): 40 s (280 k-points, 4 steps) and 46 s (126 k-points, 6 steps) on 16 vCPUs (Intel Xeon).", "r²SCAN single point with band energies (18 atoms, 150 k-points, bands at 222 k-points): 39 s on 16 vCPUs (Intel Xeon).", "r²SCAN single point with density of states (18 atoms, 60 k-points, 480-point k-mesh for the density of states): 33 s on 16 vCPUs (Intel Xeon).", "r²SCAN+SOC single point with density of states (18 atoms, 60 k-points, 480-point k-mesh for the density of states): 2.5 min on 16 vCPUs (Intel Xeon).", "Together these used 3.2 vCPU-hours."]}}